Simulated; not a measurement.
{"formula": "MoF5", "space_group": "Pbcm", "property": "band gap", "method": {"name": "HSE06, without phonons or spin–orbit coupling", "program": "dft", "known_error": "In our one test on a magnet of a 4d or 5d metal HSE06's gap was about 2 eV wider than the measured one, and in 44 magnetic insulators of 3d metals it missed by 0.7 eV on average."}, "notes": ["An atomic sphere holds only a third to three quarters of a 4d or 5d ion's spin.", "Coordinates of k are in the reciprocal axes of the conventional cell.", "The remaining notes are on the crystal's structure and ground state.", "r²SCAN+U+rVV10 can choose the wrong magnetic order, or give one to a crystal that really has none.", "A U can give moments to a compound with one d electron that really has none, as it does the metal SrVO₃, and VO₂, whose ions really pair."], "caution": "The crystal's structure or ground state is in some doubt; see the notes after the results.", "values": {"band_gap_eV": 2.48, "gap_type": "direct", "valence_top_at": "zone-boundary point k = (0.5, 0, 0.5)", "conduction_bottom_at": "zone-boundary point k = (0.5, 0, 0.5)", "least_direct_gap_eV": 2.48, "sizes_of_the_largest_moments_within_atomic_spheres_μB": {"Mo": 0.48}}, "structure": {"cell": {"a": 7.585, "b": 7.787, "c": 5.902}, "sites": [["Mo", "4d", 0.2402, 0.0869, 0.25], ["F", "4c", 0.1498, 0.25, 0], ["F", "4d", 0.0106, 0.02, 0.25], ["F", "4d", 0.4243, 0.235, 0.25], ["F", "8e", 0.3168, 0.5568, 0.5233]], "relaxed_in": "r²SCAN+U+rVV10 (U = 2.7 eV on Mo)", "starting_structure": "a guess, made by putting other elements into another crystal's structure, and relaxing or resizing it with learned potentials"}, "ground_state": {"method": "r²SCAN+U+rVV10", "program": "dft", "energy_above_hull_meV_per_atom": 9, "band_gap_eV": 1.89, "magnetic_order": "antiferromagnetic"}, "notes_on_the_results": {"notes": ["The valence bands are as high at the zone-boundary point k = (0.5, 0.5, 0.5), to within 0.01 eV.", "The conduction bands are as low at the zone-boundary point k = (0, 0, 0.5), to within 0.01 eV.", "The remaining notes are on the crystal's structure and ground state.", "The crystal lies 9 meV per atom above another structure of this formula, one from the Materials Project in space group C2/m.", "The gap in r²SCAN+U+rVV10 may be too narrow, but a U on Mo or W can also open a gap in a crystal that is really a metal."]}, "run_times": {"this_property": ["HSE06 single point with band energies (24 atoms, 36 k-points, bands at 8 k-points, spin-polarised): 80 s on 16 vCPUs (AMD EPYC)."]}}